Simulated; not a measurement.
{"formula": "Sc3MgCu4", "space_group": "R-3m", "property": "plasma frequency and Fermi velocity", "method": {"name": "r²SCAN", "program": "The DFT code and BoltzTraP2 26.3.1", "known_error": "In our tests on 28 metals, its plasma frequencies missed the measured ones by 13% in the median and were mostly too high, most of all in the magnets Fe and FeSn, at 1.7 and 2.6 times the measured."}, "notes": ["BoltzTraP2 interpolated the bands from 1248 irreducible k-points. The sums over the Fermi surface are at 300 K, without spin–orbit coupling. The plasma frequency is Drude's, unscreened. All electrons are taken to have one mean free path λ, which isn't calculated. Correlations that make electrons heavier are left out."], "structure": {"cell": {"a": 4.531, "c": 22.306}, "sites": [["Sc", "3a", 0, 0, 0], ["Sc", "6c", 0, 0, 0.2474], ["Mg", "3b", 0, 0, 0.5], ["Cu", "6c", 0, 0, 0.1236], ["Cu", "6c", 0, 0, 0.3739]], "relaxed_in": "r²SCAN", "starting_structure": "a calculated one from the Alexandria database"}, "values": {"plasma_frequency_eV": 4.36, "rms_fermi_velocity_1e5_m_per_s": 4.85, "resistivity_times_mean_free_path_1e-16_ohm_m2": 13.5, "lowest_plasma_frequency_eV": 4.17, "highest_plasma_frequency_eV": 4.46, "resistivity_times_mean_free_path_along_best_axis_1e-16_ohm_m2": 12.6, "resistivity_times_mean_free_path_along_worst_axis_1e-16_ohm_m2": 15.5}, "ground_state": {"method": "r²SCAN", "program": "dft", "energy_above_hull_meV_per_atom": 8, "magnetic_order": "none"}, "notes_on_the_results": {"notes": ["The plasma frequency is 4.46 eV in the ab plane and 4.17 along c, with a root mean square of 4.36. On their own k-mesh, these sums have 0.51 states per eV and atom at the Fermi level.", "The resistivity times λ is 12.6 × 10⁻¹⁶ Ω m² in the ab plane and 15.5 along c, with a harmonic mean of 13.5."]}, "run_times": {"this_property": ["r²SCAN single point with band energies (8 atoms, 392 k-points, bands at 58 k-points): 13 s on 4 vCPUs (AMD EPYC).", "r²SCAN single point with band energies, 6 runs (8 atoms, 392 k-points): from 8 s (bands at 169 k-points) to 23 s (bands at 1,248 k-points) on 16 vCPUs (AMD EPYC), summing to 80 s.", "BoltzTraP2, band interpolation and Boltzmann transport, 4 runs (8 atoms, 5 bands): from 6 s (58 irreducible k-points) to 17 s (1,248 irreducible k-points) on 4 vCPUs (AMD EPYC), summing to 36 s.", "Together these used 25 vCPU-minutes."]}}